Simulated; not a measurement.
{"material": "amorphous Y₅₄Hf₃₄Ti₁₂ oxide", "nominal_atomic_percent": {"Hf": 12.45, "O": 63.37, "Ti": 4.4, "Y": 19.78}, "how_its_cells_were_made": "The learned potential PET-MAD-S 1.6 cooled 6 melts of about 101 atoms (starting temperature 4300 to 4400 K) at 94 to 290 K/ps, with its pressure corrected to DFT's, to 45% of their starting temperature, and then to 300 K in a few ps. VASP, in r²SCAN+rVV10 without spin, then relaxed each glass's atoms and volume at 0 K. Springs kept the hot anions from pairing. So fast a quench leaves more disorder than a real glass has, and the composition may really crystallise or unmix.", "cell": "Number 3 of 6. One cell's values scatter about the glass's.", "atoms_in_the_cell": {"Hf": 13, "O": 64, "Ti": 4, "Y": 20}, "structure": {"method": "A learned potential's quench, last relaxed in r²SCAN+rVV10 by our DFT code.", "cubic_cell_side_angstrom": 11.002, "positions_angstrom": {"Hf": [[6.46, 8.69, 7.69], [9.08, 1.39, 10.59], [5.81, 6.48, 5.34], [3.81, 8.23, 10.91], [8.37, 6.25, 3.13], [2.55, 1.43, 3.63], [7.27, 3.46, 5.75], [7.02, 1.08, 2.8], [1.84, 9.56, 2.83], [10.28, 1.16, 4.45], [1.99, 1.59, 7.26], [0.32, 9.78, 6.32], [3.41, 8.08, 6.81]], "O": [[9.93, 5.71, 4.46], [8.02, 0.43, 1.06], [9.83, 2.78, 0.74], [4.72, 9.72, 6.93], [7.57, 2.55, 9.97], [1.54, 3.56, 7.94], [2.05, 0.99, 9.3], [7.0, 2.9, 1.91], [10.76, 5.96, 7.05], [7.03, 5.79, 1.64], [0.61, 8.97, 1.3], [9.06, 8.1, 2.96], [3.65, 2.56, 2.47], [4.09, 7.74, 4.88], [7.26, 10.21, 6.73], [5.5, 9.05, 9.47], [1.36, 5.57, 1.99], [5.22, 7.19, 7.19], [8.08, 8.08, 8.8], [9.64, 5.43, 1.68], [5.71, 4.38, 6.76], [7.8, 5.52, 9.77], [8.41, 8.79, 0.2], [4.83, 6.46, 10.39], [1.2, 7.86, 3.91], [6.63, 7.61, 3.88], [1.55, 5.34, 5.13], [2.31, 6.65, 10.7], [6.11, 2.25, 4.4], [8.14, 10.85, 9.32], [3.22, 8.26, 2.04], [0.03, 5.06, 9.88], [4.38, 5.14, 4.52], [2.1, 10.6, 6.95], [6.51, 10.51, 4.17], [5.48, 0.26, 1.86], [10.81, 8.07, 9.77], [1.84, 0.48, 1.92], [4.08, 5.33, 1.73], [2.72, 2.34, 5.46], [0.66, 2.44, 3.63], [1.37, 8.02, 6.6], [9.01, 2.67, 4.81], [0.1, 1.7, 6.37], [4.14, 1.64, 7.5], [10.5, 10.12, 8.17], [3.44, 10.59, 3.87], [2.99, 6.15, 7.46], [5.57, 8.62, 0.98], [6.96, 1.87, 7.04], [2.77, 8.61, 8.91], [1.62, 3.16, 0.11], [9.56, 10.77, 5.76], [10.09, 8.27, 5.66], [7.52, 7.34, 6.34], [8.74, 4.12, 6.95], [8.94, 0.22, 3.31], [4.25, 3.66, 10.33], [5.08, 1.02, 10.01], [0.75, 10.63, 4.32], [10.25, 10.7, 10.79], [10.3, 2.12, 9.06], [3.25, 10.18, 10.92], [7.1, 5.04, 4.37]], "Ti": [[0.6, 3.36, 9.59], [9.28, 9.27, 9.57], [3.64, 5.23, 0.02], [0.24, 6.86, 5.22]], "Y": [[6.35, 10.53, 10.98], [1.13, 10.04, 10.07], [6.89, 7.16, 10.86], [5.1, 9.2, 3.07], [5.44, 4.03, 2.87], [8.2, 9.14, 4.91], [2.8, 6.32, 3.39], [3.89, 10.69, 8.73], [0.35, 3.74, 1.91], [10.72, 4.01, 5.91], [1.23, 6.65, 8.57], [0.18, 6.81, 0.74], [8.93, 0.88, 7.49], [9.56, 9.83, 1.73], [8.71, 6.07, 7.86], [5.72, 2.79, 8.81], [3.33, 1.58, 0.4], [8.11, 4.2, 0.46], [5.57, 0.55, 5.89], [3.39, 4.38, 6.32]]}}, "density": {"method": "The volume that VASP's r²SCAN+rVV10 gave after the learned potential's quench.", "known_error": "It was 4% from the measured density (root mean square) in 45 oxide glasses and dense films.", "g_per_cm3": 6.63}, "thermal_conductivity": {"method": "Calculated by the harmonic theory of Allen and Feldman, in r²SCAN+rVV10 without spin, by our plane-wave PAW DFT code. That relaxed the cell's atoms again at its volume, to 0.003 eV/Å, and found its force constants by perturbation theory, at 500 eV and Γ. They were interpolated to 4×4×4 wavevectors, with the long-ranged forces of the Born charges. A mode's diffusivity sums its couplings to the others by the heat flux, and we gave that sum's delta function a Gaussian's standard deviation of 1.1 meV, which is four spacings of the lower half of the modes. The modes have Bose–Einstein statistics, and the structure is frozen at every temperature. Anharmonicity, the long free paths of sound waves, any electrons' heat and a film's interfaces are left out.", "known_error": "It usually reads low, and it failed its check on films. For about 55 bulk oxide glasses at room temperature, it gave a median 0.8 of the measured value, and 0.65 to 1.1 for eight in ten. About a quarter of those were measured as diffusivities, which we multiplied by our own heat capacities. For 19 oxide and nitride films the median was 0.8 too, but that range was 0.5 to 1.6, and it predicted the changes between one laboratory's films no better than assuming none. In–Zn and In–Ga–Zn oxides read 0.45 to 0.75, and no oxide of Hf or Zr could be checked. Other temperatures are nearly unchecked, and the cold values can be much lower still, as Si₃N₄'s was at 100 K.", "at_300_k_w_per_m_k": 0.86, "along_x_y_and_z_at_300_k_w_per_m_k": [0.878, 0.867, 0.833], "by_temperature_w_per_m_k": {"100 K": 0.437, "150 K": 0.603, "200 K": 0.721, "250 K": 0.803, "300 K": 0.86, "400 K": 0.928, "500 K": 0.965, "600 K": 0.987}}, "dielectric_response": {"method": "Perturbation theory in r²SCAN+rVV10 by our DFT code, on a shifted 2×2×2 mesh, with the ions' part from the harmonic modes at Γ. One soft mode can dominate that part in a cell.", "known_error": "These weren't themselves checked against measurements. In 356 oxide cells both constants were a median 2% above those of a method in VASP, whose static constant erred by about 25% against measured oxides. That one was 1.6 to 1.8 times too high for five of nine films with much La or Zr, and only 0.4 to 0.6 of the four highest measured constants, those of Nb₂O₅, SrTa₂O₆, LaLuO₃ and a bismuth borate.", "electronic_dielectric_constant": 4.2, "static_dielectric_constant": 20.2, "mean_born_charges_e": {"Hf": 4.87, "O": -2.48, "Ti": 4.56, "Y": 3.86}}, "notes_on_the_results": {"remarks": ["2 of the 6 melts showed Bragg peaks at first, and ended amorphous only when cooled again, faster."]}, "run_times": ["r²SCAN+rVV10 relaxation, perturbation theory with a field and Allen–Feldman sums in our DFT code (101 atoms): 1,003 s on 16 vCPUs (AMD EPYC)."]}